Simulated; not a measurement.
{"formula": "In5I6", "space_group": "C2/m", "property": "relaxed structure and formation energy", "method": {"name": "r²SCAN+rVV10", "program": "our DFT code"}, "notes": ["A learned potential took the relaxation's first steps, and DFT finished it. No distortion of lower symmetry was looked for, except any that an order of spins or orbitals brings, so the crystal may be unstable against one.", "The values with spin–orbit coupling rest on a further run, with no atom moved. All the others leave it out. In our tests on six compounds, our DFT code and VASP differed by 0.01 eV per atom on average in the coupling's effect on the formation energy.", "The hull is built from a list of measured and predicted phases of these elements, in the same method. Most of those were relaxed by a learned potential and then loosely by DFT, which in a few left the potential's cell as it was.", "The states at the Fermi level are averaged over about 0.1 eV.", "A label such as In1 counts that element's sites, in the structure's order.", "The formation energy is relative to fcc In and solid I₂.", "Our list of phases has no other structure of this formula, so none was compared."], "structure": {"cell": {"a": 8.104, "b": 14.097, "c": 8.107, "beta": 108.52}, "sites": [["In", "2a", 0, 0, 0], ["In", "4g", 0, 0.3403, 0], ["In", "4h", 0, 0.1657, 0.5], ["I", "4i", 0.2537, 0, 0.7326], ["I", "8j", 0.2518, 0.1678, 0.2531]], "relaxed_in": "r²SCAN+rVV10", "before_relaxation": {"source": "a calculated one from the Alexandria database", "space_group": "C2/m", "cell": {"a": 8.351, "b": 14.323, "c": 8.317, "beta": 108.9}, "sites": [["In", "2a", 0, 0, 0], ["In", "4g", 0, 0.3414, 0], ["In", "4h", 0, 0.1686, 0.5], ["I", "4i", 0.2422, 0, 0.7353], ["I", "8j", 0.2456, 0.1695, 0.2478]]}}, "values": {"formation_energy_eV_per_atom": -0.463, "energy_above_hull_meV_per_atom": 79, "cohesive_energy_eV_per_atom": 2.46, "band_gap_eV": 0.0, "states_at_fermi_level_per_eV_per_atom": 0.34, "unenhanced_sommerfeld_coefficient_mJ_per_K2_per_mol_of_atoms": 0.8, "density_g_per_cm3": 5.05, "volume_Å3_per_atom": 39.92, "magnetic_order": "none", "formation_energy_with_spin_orbit_eV_per_atom": -0.449, "band_gap_with_spin_orbit_eV": 0.0, "states_at_fermi_level_with_spin_orbit_per_eV_per_atom": 0.34, "dimensions_of_bonding": 3, "is_polar": false, "nearest_neighbours_Å": {"In–I": 3.28}, "neighbours": {"In1": "6 I (4 at 3.36 and 2 at 3.43 Å) [InI₆ octahedron]", "In2": "6 I (2 at 3.30, 2 at 3.32 and 2 at 3.41 Å) [InI₆ octahedron, angles 88 to 95°]", "In3": "6 I (4 at 3.28 and 2 at 3.32 Å) [InI₆ octahedron]", "I1": "5 In (2 at 3.28, 2 at 3.32 and 1 at 3.43 Å)", "I2": "5 In at 3.28 to 3.41 Å"}, "lowest_mixture_of_other_formulas": [{"formula": "InI", "space_group": "Cmcm", "share_of_atoms": 0.545, "formation_energy_eV_per_atom": -0.522, "structure_is_from": "the Materials Project"}, {"formula": "In2I3", "space_group": "P2_12_12_1", "share_of_atoms": 0.455, "formation_energy_eV_per_atom": -0.566, "structure_is_by_analogy": true}], "energy_above_that_mixture_meV_per_atom": 79}, "notes_on_the_results": {"notes": ["Through their 6 I, In1 and In2 each share edges with 10 In, and corners with 4 In (In–I–In 175 to 180°). Through its 6 I, In3 shares edges with 9 In, and corners with 6 In (In–I–In 175 to 180°).", "No moments survive from a start with parallel spins."], "on_the_method": {"known_error": "On compounds with a large volume per atom in our tests, it missed measured formation enthalpies by 0.06 eV per atom and volumes by 1.7% on average. Its competing phases and elements may have used any of our builds. Put on one zero, their energies agreed within 0.13 meV per atom in nine of ten, but about one magnetic run in fifty ended in another state."}}, "run_times": {"relaxation_and_ground_state": ["The learned potential PET-MAD, first guess at the structure, which DFT may not use (11 atoms): 11 s on 4 vCPUs (AMD EPYC).", "Our DFT code, r²SCAN+rVV10 single point, 2 runs (11 atoms): 12 s (45 k-points, light settings) and 26 s (3×3×3 k-mesh, spin-polarised) on 4 vCPUs (Intel Xeon).", "Our DFT code, r²SCAN+rVV10 single point (11 atoms, 45 k-points, spin-polarised, light settings): 9 s on 16 vCPUs (Intel Xeon).", "Our DFT code, r²SCAN+rVV10 relaxation, 2 runs (11 atoms): 57 s (100 k-points, 13 steps) and 76 s (6×6×6 k-mesh, 8 steps) on 16 vCPUs.", "Our DFT code, r²SCAN+rVV10 single point with band energies (11 atoms, 5×5×5 k-mesh, bands at 150 k-points): 28 s on 16 vCPUs (Intel Xeon).", "Our DFT code, r²SCAN+rVV10 single point with density of states (11 atoms, 36 k-points, 288-point k-mesh for the density of states): 16 s on 16 vCPUs (Intel Xeon).", "Our DFT code, r²SCAN+rVV10+SOC single point with density of states (11 atoms, 36 k-points, 288-point k-mesh for the density of states): 22 s on 16 vCPUs (AMD EPYC).", "Together these used 59 vCPU-minutes."]}}